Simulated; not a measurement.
{"formula": "Ca3ZnO4", "space_group": "Pmn2_1", "property": "infrared spectrum", "method": {"name": "r²SCAN, from the harmonic vibrations at Γ and the Born charges", "program": "dft", "known_error": "In our tests of r²SCAN on 200 measured infrared and Raman lines of 41 crystals, half of the frequencies were within 1.6% and nine in ten within 7%, soft ones worst, but no intensity was compared with a measurement."}, "notes": ["By symmetry, the optical modes are 10A2, seen in Raman spectra alone; and 13A1 + 9B1 + 13B2, seen in both Raman and infrared spectra.", "Only a few kinds of bond are examined in naming a mode's motion, so it may also stretch others.", "The lines are at their harmonic, transverse frequencies. Stability away from Γ wasn't calculated. Intensities are areas, averaged over directions and for a mole of the formula as it's written. A relative one has the largest as 100, and is null where symmetry forbids the line. Brackets give the direction of the field that is absorbed. Only the main shares of the kinetic energy are given.", "The remaining notes are on the crystal's structure and ground state.", "The gap in r²SCAN is typically 20 to 30% too narrow, by our tests."], "caution": "The crystal's structure or ground state is in some doubt; see the notes after the results.", "values": {"infrared_active_lines": 35, "strongest_line_cm-1": 250, "its_intensity_km_per_mol": 1456, "total_intensity_km_per_mol": 4622, "highest_polar_longitudinal_frequency_cm-1": 611, "lines": [{"frequency_cm-1": 70, "symmetry": "A2", "relative_intensity": null, "raman_active": true, "kinetic_energy": "Ca 48%, Zn 26%, O 26%"}, {"frequency_cm-1": 107, "symmetry": "A1 (∥ c)", "relative_intensity": 0, "raman_active": true, "kinetic_energy": "Zn 48%, Ca 33%, O 20%"}, {"frequency_cm-1": 121, "symmetry": "B1 (∥ a)", "relative_intensity": 0, "raman_active": true, "kinetic_energy": "Ca 66%, O 26%"}, {"frequency_cm-1": 136, "symmetry": "B2 (∥ b)", "relative_intensity": 0, "raman_active": true, "kinetic_energy": "Zn 91%", "motion": "shifts ZnO₄ groups"}, {"frequency_cm-1": 155, "symmetry": "A2", "relative_intensity": null, "raman_active": true, "kinetic_energy": "Ca 66%, Zn 19%, O 15%"}, {"frequency_cm-1": 165, "symmetry": "B2 (∥ b)", "relative_intensity": 0, "raman_active": true, "kinetic_energy": "Ca 85%"}, {"frequency_cm-1": 167, "symmetry": "A1 (∥ c)", "relative_intensity": 0, "raman_active": true, "kinetic_energy": "Ca 49%, Zn 33%, O 18%"}, {"frequency_cm-1": 173, "symmetry": "A1 (∥ c)", "relative_intensity": 2, "raman_active": true, "kinetic_energy": "Zn 72%, Ca 23%"}, {"frequency_cm-1": 174, "symmetry": "A2", "relative_intensity": null, "raman_active": true, "kinetic_energy": "Ca 57%, Zn 29%"}, {"frequency_cm-1": 198, "symmetry": "B2 (∥ b)", "relative_intensity": 0, "raman_active": true, "kinetic_energy": "Zn 67%, Ca 25%"}, {"frequency_cm-1": 200, "symmetry": "B1 (∥ a)", "relative_intensity": 0, "raman_active": true, "kinetic_energy": "Zn 54%, Ca 35%"}, {"frequency_cm-1": 201, "symmetry": "A2", "relative_intensity": null, "raman_active": true, "kinetic_energy": "Ca 73%"}, {"frequency_cm-1": 239, "symmetry": "B1 (∥ a)", "relative_intensity": 0, "raman_active": true, "kinetic_energy": "Ca 91%"}, {"frequency_cm-1": 239, "symmetry": "A1 (∥ c)", "relative_intensity": 0, "raman_active": true, "kinetic_energy": "Ca 91%"}, {"frequency_cm-1": 250, "symmetry": "B1 (∥ a)", "relative_intensity": 0, "raman_active": true, "kinetic_energy": "Ca 88%"}, {"frequency_cm-1": 250, "symmetry": "A1 (∥ c)", "relative_intensity": 100, "raman_active": true, "kinetic_energy": "O 72%, Ca 28%"}, {"frequency_cm-1": 254, "symmetry": "B2 (∥ b)", "relative_intensity": 0, "raman_active": true, "kinetic_energy": "O 58%, Ca 37%"}, {"frequency_cm-1": 260, "symmetry": "B2 (∥ b)", "relative_intensity": 0, "raman_active": true, "kinetic_energy": "Ca 53%, O 44%"}, {"frequency_cm-1": 268, "symmetry": "A2", "relative_intensity": null, "raman_active": true, "kinetic_energy": "Ca 75%, O 19%"}, {"frequency_cm-1": 273, "symmetry": "A1 (∥ c)", "relative_intensity": 1, "raman_active": true, "kinetic_energy": "Ca 68%, O 17%, Zn 15%"}, {"frequency_cm-1": 273, "symmetry": "B2 (∥ b)", "relative_intensity": 0, "raman_active": true, "kinetic_energy": "Ca 83%, O 16%"}, {"frequency_cm-1": 294, "symmetry": "B2 (∥ b)", "relative_intensity": 0, "raman_active": true, "kinetic_energy": "Ca 82%, O 17%"}, {"frequency_cm-1": 321, "symmetry": "A2", "relative_intensity": null, "raman_active": true, "kinetic_energy": "O 78%, Ca 22%"}, {"frequency_cm-1": 324, "symmetry": "B2 (∥ b)", "relative_intensity": 2, "raman_active": true, "kinetic_energy": "O 85%, Ca 15%", "motion": "turns ZnO₄ groups"}, {"frequency_cm-1": 325, "symmetry": "A1 (∥ c)", "relative_intensity": 2, "raman_active": true, "kinetic_energy": "Ca 93%"}, {"frequency_cm-1": 336, "symmetry": "B1 (∥ a)", "relative_intensity": 22, "raman_active": true, "kinetic_energy": "O 86%"}, {"frequency_cm-1": 338, "symmetry": "A1 (∥ c)", "relative_intensity": 0, "raman_active": true, "kinetic_energy": "O 83%, Ca 17%"}, {"frequency_cm-1": 340, "symmetry": "A2", "relative_intensity": null, "raman_active": true, "kinetic_energy": "O 75%, Ca 25%"}, {"frequency_cm-1": 352, "symmetry": "B1 (∥ a)", "relative_intensity": 7, "raman_active": true, "kinetic_energy": "O 77%, Ca 22%"}, {"frequency_cm-1": 359, "symmetry": "A1 (∥ c)", "relative_intensity": 7, "raman_active": true, "kinetic_energy": "O 92%"}, {"frequency_cm-1": 368, "symmetry": "A1 (∥ c)", "relative_intensity": 2, "raman_active": true, "kinetic_energy": "O 91%"}, {"frequency_cm-1": 368, "symmetry": "B2 (∥ b)", "relative_intensity": 76, "raman_active": true, "kinetic_energy": "O 73%, Ca 26%"}, {"frequency_cm-1": 374, "symmetry": "B1 (∥ a)", "relative_intensity": 0, "raman_active": true, "kinetic_energy": "O 92%"}, {"frequency_cm-1": 378, "symmetry": "B1 (∥ a)", "relative_intensity": 46, "raman_active": true, "kinetic_energy": "O 83%, Ca 15%"}, {"frequency_cm-1": 382, "symmetry": "A1 (∥ c)", "relative_intensity": 2, "raman_active": true, "kinetic_energy": "O 83%, Ca 17%", "motion": "bends ZnO₄ groups"}, {"frequency_cm-1": 385, "symmetry": "A2", "relative_intensity": null, "raman_active": true, "kinetic_energy": "O 91%"}, {"frequency_cm-1": 394, "symmetry": "B2 (∥ b)", "relative_intensity": 0, "raman_active": true, "kinetic_energy": "O 98%", "motion": "bends ZnO₄ groups"}, {"frequency_cm-1": 403, "symmetry": "A2", "relative_intensity": null, "raman_active": true, "kinetic_energy": "O 82%"}, {"frequency_cm-1": 421, "symmetry": "B2 (∥ b)", "relative_intensity": 0, "raman_active": true, "kinetic_energy": "O 97%"}, {"frequency_cm-1": 465, "symmetry": "A1 (∥ c)", "relative_intensity": 0, "raman_active": true, "kinetic_energy": "O 91%", "motion": "stretches Zn–O symmetrically"}, {"frequency_cm-1": 494, "symmetry": "B2 (∥ b)", "relative_intensity": 4, "raman_active": true, "kinetic_energy": "O 85%, Ca 15%", "motion": "stretches Zn–O symmetrically"}, {"frequency_cm-1": 506, "symmetry": "A1 (∥ c)", "relative_intensity": 0, "raman_active": true, "kinetic_energy": "O 89%"}, {"frequency_cm-1": 513, "symmetry": "B2 (∥ b)", "relative_intensity": 15, "raman_active": true, "kinetic_energy": "O 76%, Ca 23%"}, {"frequency_cm-1": 521, "symmetry": "B1 (∥ a)", "relative_intensity": 24, "raman_active": true, "kinetic_energy": "O 86%"}, {"frequency_cm-1": 549, "symmetry": "A2", "relative_intensity": null, "raman_active": true, "kinetic_energy": "O 86%"}]}, "structure": {"cell": {"a": 7.629, "b": 6.614, "c": 4.788}, "sites": [["Ca", "2a", 0, 0.145, 0], ["Ca", "4b", 0.2483, 0.3285, 0.5002], ["Zn", "2a", 0, 0.8238, 0.4704], ["O", "2a", 0, 0.1318, 0.5076], ["O", "2a", 0, 0.819, 0.0384], ["O", "4b", 0.2354, 0.6782, 0.5083]], "relaxed_in": "r²SCAN", "starting_structure": "a calculated one from the Alexandria database"}, "ground_state": {"method": "r²SCAN", "program": "dft", "energy_above_hull_meV_per_atom": 122, "magnetic_order": "none"}, "notes_on_the_results": {"notes": ["The Born charges, as means over directions and each element's atoms, are 2.19 for Ca, 2.02 for Zn and −2.15 for O.", "The remaining notes are on the crystal's structure and ground state.", "Another structure of this formula, one built by analogy with a form of Ca₃CdO₄, in space group Cmmm, lies 36 meV per atom below the crystal."]}, "run_times": {"this_property": ["r²SCAN DFPT Γ-point phonons, permittivity and Born charges with their ground state (16 atoms, 54 k-points, further k-points of its own for the field's response): 62 s on 16 vCPUs (Intel Xeon)."]}}